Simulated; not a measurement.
{"formula": "ZnSe", "space_group": "P6_3mc", "property": "band gap", "method": {"name": "HSE06, without phonons or spin–orbit coupling, but for the values that name the coupling", "program": "dft", "known_error": "In our tests on 150 semiconductors to which it gave 1 to 4 eV, HSE06 missed the measured gap by 0.3 eV on average, and was up to about 1 eV too narrow in ionic ones."}, "notes": ["The change that spin–orbit coupling makes to the gap is from HSE06 made self-consistent with it.", "In our tests on 16 gaps under 4 eV, HSE06 with the coupling was 0.2 eV narrower than measured on average, and it can be 1 eV narrower in an ionic crystal."], "values": {"band_gap_eV": 2.46, "gap_type": "direct", "valence_top_at": "Γ", "conduction_bottom_at": "Γ", "least_direct_gap_eV": 2.46, "band_gap_with_spin_orbit_eV": 2.32, "least_direct_gap_with_spin_orbit_eV": 2.32}, "measured": ["The measured band gap is 2.87 eV, at 15 K, by transmission spectroscopy, on a single crystal, taken here to be of the form with space group P6_3mc (Liang et al., 1967).", "A measured gap includes the effects of vibrations and of spin–orbit coupling, which usually narrow it, and an optical one is lower again by the exciton's binding. Where the gap is indirect, a value that isn't said to be direct or indirect may be the lowest direct gap.", "Measured: band gap 2.8 eV (wurtzite).", "Measured: band gap 2.8 eV (wurtzite, 300 K, direct).", "Measured: band gap 2.83 eV (wurtzite).", "Measured: band gap 2.8 eV (wurtzite, 0 K, direct)."], "structure": {"cell": {"a": 4, "c": 6.57}, "sites": [["Zn", "2b", "1/3", "2/3", 0], ["Se", "2b", "1/3", "2/3", 0.374]], "relaxed_in": "r²SCAN", "starting_structure": "a measured one from the Crystallography Open Database"}, "ground_state": {"method": "r²SCAN", "program": "dft", "energy_above_hull_meV_per_atom": 0, "band_gap_eV": 1.92, "magnetic_order": "none"}, "run_times": {"this_property": ["HSE06 single point (4 atoms, 144 k-points): 9 s on 16 vCPUs (AMD EPYC).", "r²SCAN+SOC single point with band energies (4 atoms, 75 k-points, with a search for the band edges): 31 s on 4 vCPUs (Intel Xeon).", "HSE06+SOC single point (4 atoms, 144 k-points): 56 s on 16 vCPUs (AMD EPYC).", "Together these used 19 vCPU-minutes."]}}